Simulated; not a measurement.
{"formula": "CsAgH2I4", "space_group": "I222", "property": "refractive index and optical absorption", "method": {"name": "r²SCAN+rVV10 by independent particles, moved to HSE06's gap, without excitons, local fields, phonons or spin–orbit coupling", "program": "dft", "known_error": "In our tests on 54 crystals with direct gaps over 1.2 eV, it missed the refractive index measured below the gap by 3% on average, while Abbe numbers were about a quarter too high, and absorption near the edge was often only half the measured."}, "notes": ["If p, d or f levels of I form a band edge, spin–orbit coupling mixes them, which can shrink the spread between polarisations.", "The onsets rest on HSE06's gap, which is too narrow in such halides, and leave out excitons, which lower a real edge and so take back part of that error. In our tests on five, that gap lay from 1.5 eV under the measured edge of absorption to 0.3 above it.", "The remaining notes are on the crystal's structure and ground state.", "r²SCAN+rVV10 puts Cu's and Ag's filled d levels too high, so such a compound's gap is typically 1 to 2 eV too narrow, and can close.", "With spin–orbit coupling a gap in r²SCAN+rVV10 is usually too narrow, so it needn't be nearer the real one than the gap without."], "caution": "Some of these results are doubtful; see the notes after them.", "values": {"refractive_index_at_long_wavelengths": 1.99, "electronic_permittivity": 3.96, "refractive_index_at_589_nm": 2.07, "refractive_index_at_589_nm_by_polarisation": {"along a": 2.21, "along b": 2.09, "along c": 1.88}, "birefringence_at_long_wavelengths": 0.28, "birefringence_at_589_nm": 0.331, "abbe_number": 18, "onset_of_direct_absorption_at_1_per_μm_eV": 4.18, "onset_above_band_gap_eV": 0.07, "onset_of_direct_absorption_at_10_per_μm_eV": 4.48, "direct_absorption_at_589_nm_per_μm": 0, "efficiency_of_an_ideal_solar_cell_0.5_μm_thick_by_direct_absorption_percent": 0.0}, "structure": {"cell": {"a": 6.619, "b": 8.953, "c": 9.563}, "sites": [["Cs", "2a", 0, 0, 0], ["Ag", "2c", 0, 0, 0.5], ["H", "4j", 0, 0.5, 0.1676], ["I", "8k", 0.2138, 0.3554, 0.8227]], "relaxed_in": "r²SCAN+rVV10", "starting_structure": "a calculated one from the Alexandria database"}, "ground_state": {"method": "r²SCAN+rVV10", "program": "dft", "energy_above_hull_meV_per_atom": 46, "magnetic_order": "none"}, "notes_on_the_results": {"notes": ["Every transition is moved up by 0.65 eV, which makes the least direct gap 4.10 eV, as in HSE06. That is also its band gap.", "The transition across r²SCAN+rVV10's least direct gap, at Γ, is allowed: its Kane energy 2|p|²/m is 1.54 eV, as a mean over polarisations (0.00 along a, 4.6 along b and 0.00 along c). Another strong transition lies only 0.05 eV higher, and isn't counted.", "Some polarisation reaches 1 per μm at 4.14 eV, and at 4.52 eV all of them do, a spread of 0.38 eV. By axis, it is first reached at 4.17 eV along a, 4.14 eV along b and 4.52 eV along c.", "Up to 11 eV, the mean ε₂, smoothed by 0.1 eV, has peaks of 7.0 at 5.1 eV and 5.4 at 7.8 eV.", "Spin–orbit coupling, which is left out, narrows the least direct gap by 0.34 eV, and may move the onsets by as much."]}, "run_times": {"this_property": ["HSE06 single point with band energies (8 atoms, 3×3×3 k-mesh, bands at 8 k-points): 23 s on 16 vCPUs (Intel Xeon).", "r²SCAN+rVV10 single point with independent-particle optics (8 atoms, 72 k-points, 36-point k-mesh for the optics, 98 bands, k·p interpolation between the k-points): 59 s on 4 vCPUs (Intel Xeon).", "r²SCAN+rVV10 single point with independent-particle optics (8 atoms, 72 k-points, 1 k-point for the optics, 20 empty bands): 39 s on 4 vCPUs (Intel Xeon).", "Together these used 13 vCPU-minutes."]}}